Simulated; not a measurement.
{"formula": "PbCu2O2", "space_group": "C2/c", "property": "relaxed structure and ground state", "method": {"name": "RPBE", "program": "dft", "in_general": "The crystal is relaxed with density functional theory in a plane-wave PAW code, using RPBE, a GGA functional, with spin. DFT starts from a learned potential's guess (PET-MAD or PET-OMat) where that lies near the starting structure, and from the starting structure too where the guess goes far. A few collinear magnetic orders are tried wherever a moment survives, and the relaxation keeps the starting symmetry unless such an order lowers it. All this is at 0 K, for perfectly ordered crystals, without zero-point energy, spin–orbit coupling, a Hubbard U or long-range dispersion forces.", "caveats": ["Spin–orbit coupling, which is left out, may narrow or close this gap. In our tests on 186 insulators with lead, pooled over methods from PBE and r²SCAN to hybrids and G₀W₀, it took 0.3 eV off the gap in the median, and up to 1.4."]}, "values": {"volume_Å3_per_atom": 16.73, "density_g_per_cm3": 7.27, "formation_energy_eV_per_atom": -0.612, "band_gap_eV": 0.82, "least_direct_gap_eV": 0.91, "magnetic_order": "none"}, "structure": {"cell": {"a": 8.39, "b": 8.68, "c": 6.129, "beta": 131.45}, "sites": [["Pb", "4e", 0, 0.3658, 0.25], ["Cu", "4a", 0, 0, 0], ["Cu", "4c", 0.25, 0.25, 0], ["O", "8f", 0.1713, 0.1749, 0.204]], "relaxed_in": "RPBE", "starting_structure": "a measured one from the Crystallography Open Database", "before_relaxation": {"space_group": "C2/c", "cell": {"a": 8.222, "b": 8.289, "c": 6.015, "beta": 132.62}, "sites": [["Pb", "4e", 0, 0.3725, 0.25], ["Cu", "4a", 0, 0, 0], ["Cu", "4c", 0.25, 0.25, 0], ["O", "8f", 0.1708, 0.1833, 0.2101]]}}, "measured": ["Measured at an unlisted temperature: a = 8.222 Å, b = 8.289 Å, c = 6.015 Å and β = 132.62° (Szillat and Teske, Zeitschrift für anorganische und allgemeine Chemie 620, 1307, 1994; COD 1535315). The relaxed volume is 10.9% larger. In the measured cell, the relaxed fractional coordinates put every atom within 0.08 Å of its measured place."], "notes_on_the_results": {"notes": ["Relaxed PbCu₂O₂: space group C2/c, 10 atoms in the primitive cell, 16.73 Å³ per atom, 7.27 g/cm³", "Neighbours: Pb has 4 O (2 at 2.33 and 2 at 2.59 Å) [PbO₄, all to one side, with angles of 81, 88, 89 and 164°]. Cu1 has 2 O at 1.89 Å (180° apart). Cu2 has 2 O at 1.88 Å (180° apart). O has 2 Cu at 1.88 and 1.89 Å (107° apart) and 2 Pb at 2.33 and 2.59 Å. The shortest Cu–Cu distance is 3.02 Å, Pb–Cu 3.47 Å and Pb–Pb 3.74 Å.", "Formation energy: −0.612 eV per atom, from fcc Pb (space group Fm-3m), fcc Cu (space group Fm-3m) and O₂ molecules.", "Magnetism: no moments survive from a start with parallel spins.", "Band gap (RPBE): 0.82 eV, indirect, from a point near k = (0.3, 0.03, −0.44) to the zone-boundary point k = (0, 1, 0). The least direct gap is 0.91 eV, at the zone-boundary point k = (0, 1, 0). Spin–orbit coupling, which is left out, may narrow or close this gap. In our tests on 186 insulators with lead, pooled over methods from PBE and r²SCAN to hybrids and G₀W₀, it took 0.3 eV off the gap in the median, and up to 1.4. Here k is in the reciprocal axes of the conventional cell."]}, "run_times": {"this_calculation": ["RPBE single point, 2 runs (10 atoms): 9 s (60 k-points, spin-polarised) and 12 s (6×6×6 k-mesh) on 4 vCPUs (Intel Xeon).", "RPBE relaxation (10 atoms, 60 k-points, 7 steps): 14 s on 4 vCPUs (Intel Xeon).", "RPBE single point with band energies (10 atoms, 5×5×5 k-mesh, bands at 240 k-points): 7 s on 16 vCPUs (AMD EPYC).", "RPBE single point with band energies, 2 runs (10 atoms, 5×5×5 k-mesh): 10 s (bands at 59 k-points) and 11 s (bands at 30 k-points) on 4 vCPUs (Intel Xeon).", "Together these used 5.6 vCPU-minutes."]}}